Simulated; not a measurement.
{"formula": "Mg6PdAu", "space_group": "I4/mmm", "property": "relaxed structure and formation energy", "method": {"name": "r²SCAN", "program": "dft", "known_error": "On alloys and other crystals with few anions or none in our tests, it missed measured formation enthalpies by 0.05 eV per atom and volumes by 1.5% on average. Its competing phases and elements may have used any of our builds. Put on one zero, their energies agreed within 0.13 meV per atom in nine of ten, but about one magnetic run in fifty ended in another state."}, "notes": ["A learned potential took the relaxation's first steps, and DFT finished it. No distortion of lower symmetry was looked for, except any that an order of spins or orbitals brings, so the crystal may be unstable against one.", "The values with spin–orbit coupling rest on a further run, with no atom moved. All the others leave it out.", "The hull is built from a list of measured and predicted phases of these elements, in the same method. Most of those were relaxed by a learned potential and then loosely by DFT, which in a few left the potential's cell as it was.", "In our tests the cohesive energies of 22 transition metals missed by 0.4 eV per atom on average, and a compound carries its elements' errors in proportion.", "The states at the Fermi level are averaged over about 0.1 eV.", "A label such as Mg1 counts that element's sites, in the structure's order.", "The formation energy is relative to hcp Mg, fcc Pd (ferromagnetic in r²SCAN, unlike the real metal; the moments lower that metal by about 10 meV per Pd atom) and fcc Au.", "Our list of phases has no other structure of this formula, so none was compared."], "values": {"formation_energy_eV_per_atom": -0.356, "energy_above_hull_meV_per_atom": 70, "cohesive_energy_eV_per_atom": 2.58, "band_gap_eV": 0.0, "states_at_fermi_level_per_eV_per_atom": 0.28, "unenhanced_sommerfeld_coefficient_mJ_per_K2_per_mol_of_atoms": 0.65, "density_g_per_cm3": 4.85, "volume_Å3_per_atom": 19.21, "magnetic_order": "none", "formation_energy_with_spin_orbit_eV_per_atom": -0.359, "band_gap_with_spin_orbit_eV": 0.0, "states_at_fermi_level_with_spin_orbit_per_eV_per_atom": 0.28, "dimensions_of_bonding": 3, "is_polar": false, "nearest_neighbours_Å": {"Mg–Au": 2.78, "Mg–Pd": 2.78, "Mg–Mg": 2.96}, "neighbours": {"Mg1": "12 Mg (4 at 3.06, 4 at 3.10 and 4 at 3.33 Å) and 1 Pd at 3.43 Å", "Mg2": "2 Pd at 2.78 Å, 2 Au at 2.78 Å and 9 Mg at 2.96 to 3.33 Å", "Pd": "10 Mg (8 at 2.78 and 2 at 3.43 Å) and 4 Au at 3.33 Å", "Au": "8 Mg at 2.78 Å [cube]"}, "lowest_mixture_of_other_formulas": [{"formula": "Mg3Au", "space_group": "P6_3cm", "share_of_atoms": 0.5, "formation_energy_eV_per_atom": -0.434, "structure_is_from": "the Materials Project"}, {"formula": "Mg5Pd2", "space_group": "P6_3/mmc", "share_of_atoms": 0.257, "formation_energy_eV_per_atom": -0.468, "structure_is_from": "the Materials Project"}, {"formula": "Mg26Pd7", "space_group": "Fm-3", "share_of_atoms": 0.243, "formation_energy_eV_per_atom": -0.366, "structure_is_by_analogy": true}], "energy_above_that_mixture_meV_per_atom": 70}, "structure": {"cell": {"a": 4.707, "c": 13.873}, "sites": [["Mg", "4e", 0, 0, 0.2474], ["Mg", "8g", 0, 0.5, 0.1067], ["Pd", "2a", 0, 0, 0], ["Au", "2b", 0, 0, 0.5]], "relaxed_in": "r²SCAN", "before_relaxation": {"source": "a calculated one from the Alexandria database", "space_group": "I4/mmm", "cell": {"a": 4.711, "c": 14.221}, "sites": [["Mg", "4e", 0, 0, 0.2469], ["Mg", "8g", 0, 0.5, 0.1059], ["Pd", "2a", 0, 0, 0], ["Au", "2b", 0, 0, 0.5]]}}, "notes_on_the_results": {"notes": ["No moments survive from a start with parallel spins."]}, "run_times": {"relaxation_and_ground_state": ["The learned potential PET-MAD, first guess at the structure, which DFT may not use (8 atoms): 16 s on 4 vCPUs (AMD EPYC).", "r²SCAN single point, 4 runs (8 atoms): from 7 s (243 k-points, light settings) to 13 s (576 k-points) on 4 vCPUs (AMD EPYC), summing to 38 s.", "r²SCAN relaxation (8 atoms, 243 k-points, 5 steps): 15 s on 4 vCPUs (AMD EPYC).", "r²SCAN single point with band energies (8 atoms, 288 k-points, bands at 153 k-points): 17 s on 4 vCPUs (AMD EPYC).", "r²SCAN single point with density of states (8 atoms, 147 k-points, 1,176-point k-mesh for the density of states): 25 s on 4 vCPUs (AMD EPYC).", "r²SCAN+SOC single point with density of states (8 atoms, 147 k-points, 1,176-point k-mesh for the density of states): 15 s on 16 vCPUs (AMD EPYC).", "Together these used 11 vCPU-minutes."]}}